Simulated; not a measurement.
{"formula": "CH6CdI3N3", "space_group": "P2_1/c", "property": "relaxed structure and formation energy", "method": {"name": "r²SCAN+rVV10", "program": "dft", "known_error": "On molecular and organic crystals with hydrogen in our tests, none with a Hubbard U, it put 14 formation energies 0.1 eV per atom below their measured enthalpies, and made volumes 5% too small, on average. Its competing phases and elements may have used any of our builds. Put on one zero, their energies agreed within 0.13 meV per atom in nine of ten, but about one magnetic run in fifty ended in another state."}, "notes": ["A learned potential took the relaxation's first steps, and DFT finished it. No distortion of lower symmetry was looked for, except any that an order of spins or orbitals brings, so the crystal may be unstable against one.", "The values with spin–orbit coupling rest on a further run, with no atom moved. All the others leave it out.", "The hull is built from a list of measured and predicted phases of these elements, in the same method. Most of those were relaxed by a learned potential and then loosely by DFT, which in a few left the potential's cell as it was.", "The formation energy leaves out zero-point energy, which matters with so much hydrogen, and in our tests those of compounds rich in N–H bonds lay 0.06 to 0.19 eV per atom below their measured enthalpies.", "The groups are judged by their atoms' distances, and leave out bonds to metals.", "A label such as N1 counts that element's sites, in the structure's order.", "The formation energy is relative to hcp Cd, graphite, N₂ molecules, H₂ molecules and solid I₂.", "Another structure of this formula may hold other molecules, as an isomer does, and then isn't a form of the same compound.", "The gap in r²SCAN+rVV10 is typically 20 to 30% too narrow, by our tests.", "With spin–orbit coupling a gap in r²SCAN+rVV10 is usually too narrow, so it needn't be nearer the real one than the gap without."], "caution": "Some of these results are doubtful; see the notes after them.", "structure": {"cell": {"a": 9.095, "b": 7.204, "c": 17.958, "beta": 120.44}, "sites": [["Cd", "4e", 0.0018, 0.0839, 0.2503], ["C", "4e", 0.3381, 0.7112, 0.5836], ["N", "4e", 0.1974, 0.7928, 0.5219], ["N", "4e", 0.3451, 0.6538, 0.6555], ["N", "4e", 0.4714, 0.687, 0.5732], ["H", "4e", 0.0892, 0.7863, 0.5246], ["H", "4e", 0.1856, 0.6832, 0.9636], ["H", "4e", 0.2446, 0.6716, 0.6641], ["H", "4e", 0.4694, 0.7625, 1.0202], ["H", "4e", 0.4154, 0.1462, 0.8766], ["H", "4e", 0.5439, 0.1082, 0.7942], ["I", "4e", 0.1135, 0.1688, 0.9038], ["I", "4e", 0.1845, 0.164, 0.6909], ["I", "4e", 0.3078, 0.667, 0.8462]], "relaxed_in": "r²SCAN+rVV10", "before_relaxation": {"source": "a calculated one from the Alexandria database", "space_group": "P2_1/c", "cell": {"a": 9.535, "b": 7.532, "c": 19.007, "beta": 120.04}, "sites": [["Cd", "4e", 0.0003, 0.0159, 0.2502], ["C", "4e", 0.3346, 0.7433, 0.5841], ["N", "4e", 0.1726, 0.7475, 0.5419], ["N", "4e", 0.4124, 0.7355, 0.6653], ["N", "4e", 0.4187, 0.7467, 0.5452], ["H", "4e", 0.1055, 0.7442, 0.5701], ["H", "4e", 0.11, 0.7476, 0.98], ["H", "4e", 0.3515, 0.7351, 0.6967], ["H", "4e", 0.3623, 0.7482, 0.9833], ["H", "4e", 0.4578, 0.2432, 0.9243], ["H", "4e", 0.4641, 0.2345, 0.801], ["I", "4e", 0.1419, 0.2339, 0.8949], ["I", "4e", 0.1466, 0.2342, 0.6786], ["I", "4e", 0.2892, 0.7343, 0.824]]}}, "values": {"formation_energy_eV_per_atom": -0.439, "energy_above_hull_meV_per_atom": 19, "cohesive_energy_eV_per_atom": 3.43, "band_gap_eV": 3.06, "gap_is_direct": true, "least_direct_gap_eV": 3.06, "density_g_per_cm3": 3.62, "volume_Å3_per_atom": 18.12, "magnetic_order": "none", "formation_energy_with_spin_orbit_eV_per_atom": -0.435, "band_gap_with_spin_orbit_eV": 2.8, "least_direct_gap_with_spin_orbit_eV": 2.8, "covalent_groups_of_non_metals_per_formula_unit": {"CH6N3": 1}, "dimensions_of_bonding": 1, "is_polar": false, "nearest_neighbours_Å": {"N–H": 1.01, "C–N": 1.33, "H–I": 2.78, "Cd–I": 2.99}, "neighbours": {"Cd": "6 I at 2.99 to 3.03 Å [CdI₆ octahedron]", "C": "3 N at 1.33 Å", "N1, N2 and N3": "2 H at 1.01 Å (118 to 119° apart) and 1 C at 1.33 Å", "H1, H2, H3, H4, H5 and H6": "1 N at 1.01 Å, facing 1 I at 2.78 to 2.91 Å (N–H···I 146 to 154°)", "I1, I2 and I3": "2 H at 2.78 to 2.91 Å (bonded to other atoms) and 2 Cd at 2.99 to 3.03 Å (Cd–I–Cd 73 to 74°)"}, "shortest_distances_of_other_pairs_Å": {"Cd–Cd": 3.6}, "lowest_mixture_of_other_formulas": [{"formula": "NH4I", "space_group": "P4/nmm", "share_of_atoms": 0.429, "formation_energy_eV_per_atom": -0.499, "structure_is_from": "the Materials Project"}, {"formula": "Cd(NH3)2I2", "space_group": "C2/m", "share_of_atoms": 0.262, "formation_energy_eV_per_atom": -0.53, "structure_is_by_analogy": true}, {"formula": "CdI2", "space_group": "P6_3mc", "share_of_atoms": 0.143, "formation_energy_eV_per_atom": -0.71, "structure_is_from": "the Materials Project"}, {"formula": "N2", "space_group": "P4_2/mnm", "share_of_atoms": 0.095, "formation_energy_eV_per_atom": -0.047, "structure_is_from": "the Materials Project"}, {"formula": "C", "share_of_atoms": 0.071}], "energy_above_that_mixture_meV_per_atom": 19}, "notes_on_the_results": {"notes": ["The crystal's relaxation moved far from the starting structure.", "Through its 6 I, Cd shares faces with 2 Cd. Through its 3 N, C shares no corner.", "The strongest bonds, judged by their lengths, form chains and separate CH₆N₃ groups, and the shortest contact between those is H–I at 2.78 Å. Between atoms other than H it is N–I at 3.59 Å.", "Another structure of this formula, one from the Materials Project in space group Cc, lies 5 meV per atom below the crystal. That structure has a formation energy of −0.445 eV per atom and 18.5 Å³ per atom, and is listed with 28 atoms in its primitive cell. On its own mesh of k-points, that structure's gap is 3.2 eV in r²SCAN+rVV10. The Materials Project or the COD lists a sample in that space group.", "No moments survive from a start with parallel spins.", "The band gap is direct, at Γ.", "Its band edges weren't searched for again with spin–orbit coupling, so its gap with that may be too wide."]}, "run_times": {"relaxation_and_ground_state": ["The learned potential PET-MAD, first guess at the structure, which DFT may not use (56 atoms): 25 s on 4 vCPUs (Intel Xeon).", "r²SCAN+rVV10 single point, 2 runs (56 atoms): 9 s (8 k-points) and 24 s (12 k-points, spin-polarised) on 16 vCPUs (Intel Xeon).", "r²SCAN+rVV10 relaxation, 2 runs (56 atoms): 52 s (48 k-points, 2 steps) and 67 s (12 k-points, 15 steps) on 16 vCPUs (Intel Xeon).", "r²SCAN+rVV10 single point with band energies, 2 runs (56 atoms, 12 k-points): 14 s (bands at 5 k-points) and 45 s (bands at 45 k-points) on 16 vCPUs (Intel Xeon).", "r²SCAN+rVV10+SOC single point with band energies (56 atoms, 8 k-points, bands at 14 k-points): 1.7 min on 16 vCPUs (Intel Xeon).", "Together these used 85 vCPU-minutes."]}}